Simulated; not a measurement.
{"material": "amorphous Si₄₆Sr₃₈Al₁₆ oxide", "family": "silicate glasses and oxynitrides", "design": {"base": "Si", "second": "Al", "second_percent": 16, "third": "Sr", "third_percent": 38, "fourth": null, "fourth_percent": 0, "nitrogen": 0}, "nominal_atomic_percent": {"Al": 6.3, "O": 60.63, "Si": 18.11, "Sr": 14.96}, "method": "One cell of this glass, which learned potentials quenched from the melt and DFT then relaxed. One cell's values scatter about the glass's. Springs kept the hot anions from pairing. So fast a quench leaves more disorder than a real glass has, and the composition may really crystallise or unmix. VASP then calculated the cells in r²SCAN+rVV10 at one k-point, without spin. A cell counts as relaxed if no force is over 0.15 eV/Å. A learned potential proposes how the ions follow a strain or a field, and directions in which it slides are pinned. That can leave one cell's modulus a fifth too high. The moduli are Voigt's averages, an upper bound. Neighbours are counted within 1.32 times the cation's usual distance to its three nearest anions, and their means are over the cations. The mean bond length averages each kind of bond's median. The formation energy is from the elements' crystals and molecules, whose runs had their own cutoff and k-meshes, with no correction. The electrons' responses are plain r²SCAN's. The spectrum is of independent electrons on a finer mesh, with the empty bands raised by HSE06's shift. Tauc's line is fitted where α is 30,000 to 200,000 per cm, and no gap is given where it ends well below the cells' lowest transitions. The index is at 633 nm, from ε∞ in a finite field, with that spectrum's dispersion.", "check_against_measurements": {"summary": "Against measurements on dense films and bulk glasses of oxides and oxynitrides, this method's mean error, and its root-mean-square error in a change, were: density 1% low and 5% (45 cases); Young's modulus 18% low and 21% (29 cases); index 1% high and 3% (34 cases); dielectric constant κ 3% low and 37% (76 cases); Tauc gap 13% low and 23% (31 cases, and 1 with no value). Over amorphous materials of all sorts, they were 1% high and 2% for 50 bond lengths, and 1% high and 13% for 53 coordination numbers. No formation energy or thermal conductivity was compared.", "properties": {"density": {"bar": "met", "least_change_taken_as_resolved": "12%"}, "Young's modulus": {"bar": "missed, with an error in a change of 21% (23% among films), against a bar of 11% and 64% for predicting no change", "least_change_taken_as_resolved": "26%"}, "refractive index": {"bar": "missed, with an error in a change of 4.1% among films, against a bar of 3.5% and 19% for predicting no change", "least_change_taken_as_resolved": "7%"}, "dielectric constant κ": {"bar": "missed, with an error in a change of 37% (45% among films), against a bar of 15% and 90% for predicting no change", "least_change_taken_as_resolved": "45%"}, "Tauc gap": {"bar": "missed, with an error in a change of 23%, against a bar of 9% and 39% for predicting no change", "least_change_taken_as_resolved": "26%"}, "mean bond length": {"bar": "missed, with an error in a change of 2.7% among films, against a bar of 2% and 22% for predicting no change", "least_change_taken_as_resolved": "4%"}, "mean coordination number": {"bar": "missed, with an error in a change of 13% (15% among films), against a bar of 10% and 69% for predicting no change", "least_change_taken_as_resolved": "17%"}}}, "atoms_in_the_cell": {"Al": 6, "O": 60, "Si": 18, "Sr": 15}, "density_g_per_cm3": 3.364, "youngs_modulus_gpa": 60.968, "mean_coordination": 5.051, "mean_bond_length_angstrom": 2.132, "formation_energy_ev_per_atom": -3.217, "static_dielectric_constant": 8.24, "refractive_index": 1.612, "tauc_gap_ev": 6.081, "bulk_modulus_gpa": 54.297, "shear_modulus_gpa": 23.22, "electronic_dielectric_constant": 2.559, "hse06_gap_between_levels_at_gamma_ev": 5.217, "failures": [], "structure_from_the_learned_potential": {"cubic_cell_side_angstrom": 11.381, "positions_angstrom": {"Al": [[2.017, 10.411, 5.145], [9.571, 9.97, 9.581], [8.114, 1.199, 2.942], [5.853, 7.733, 0.544], [9.852, 10.883, 1.144], [0.035, 10.631, 7.269]], "O": [[7.665, 2.777, 2.28], [4.562, 4.062, 3.346], [10.861, 0.908, 0.577], [3.514, 3.224, 7.913], [6.676, 0.768, 3.845], [3.176, 0.874, 1.504], [6.971, 4.411, 0.319], [4.411, 2.345, 10.222], [1.507, 10.245, 1.787], [6.367, 9.439, 0.275], [10.449, 11.257, 8.638], [10.38, 9.879, 2.54], [2.975, 11.168, 3.86], [4.798, 1.266, 5.745], [1.696, 7.501, 6.859], [8.995, 2.637, 0.031], [9.582, 1.063, 3.927], [11.354, 3.541, 11.317], [9.916, 6.874, 6.69], [6.223, 8.956, 4.012], [6.898, 7.176, 2.023], [6.818, 6.869, 10.756], [5.289, 6.486, 4.045], [4.088, 4.987, 5.761], [0.495, 7.738, 2.132], [2.7, 6.003, 3.576], [3.368, 8.512, 8.715], [5.818, 8.956, 9.08], [2.419, 4.505, 0.498], [10.502, 2.845, 2.305], [0.985, 0.097, 6.068], [10.146, 3.433, 7.21], [1.131, 5.212, 9.66], [8.283, 11.377, 1.72], [1.187, 9.736, 8.262], [4.959, 6.495, 8.335], [1.049, 9.257, 4.205], [6.609, 2.028, 8.818], [7.772, 4.915, 9.165], [7.588, 5.808, 5.775], [7.05, 2.741, 5.671], [7.142, 0.149, 6.326], [1.885, 2.628, 10.018], [2.978, 0.693, 8.697], [0.889, 1.101, 3.087], [7.913, 10.532, 9.627], [0.978, 4.631, 6.208], [3.1, 9.65, 6.347], [10.307, 9.547, 6.424], [7.931, 8.6, 6.654], [0.026, 2.737, 4.855], [10.008, 4.946, 4.983], [5.506, 11.332, 10.069], [9.259, 7.287, 4.133], [4.655, 8.16, 1.996], [6.447, 1.854, 0.214], [9.682, 8.416, 8.769], [10.147, 9.792, 11.205], [9.208, 5.839, 11.18], [4.354, 7.509, 10.884]], "Si": [[7.564, 2.961, 0.68], [0.498, 9.245, 2.675], [5.794, 7.719, 3.09], [3.182, 2.216, 9.102], [2.145, 0.215, 2.522], [6.504, 10.009, 10.158], [10.469, 2.478, 0.716], [1.398, 4.061, 10.724], [10.945, 3.925, 5.924], [4.021, 5.345, 4.19], [5.835, 1.554, 10.101], [2.29, 8.803, 7.531], [9.074, 6.274, 5.369], [10.929, 1.894, 3.574], [4.69, 7.732, 9.317], [9.415, 8.395, 7.183], [6.382, 1.276, 5.427], [7.713, 5.546, 10.641]], "Sr": [[2.632, 5.511, 7.764], [1.2, 11.292, 10.294], [8.681, 1.532, 7.708], [6.062, 4.182, 7.584], [0.73, 6.786, 4.781], [10.181, 5.445, 8.899], [9.391, 7.485, 1.513], [5.918, 7.525, 6.274], [5.309, 10.71, 2.315], [2.748, 2.555, 5.657], [4.869, 11.018, 7.522], [2.583, 6.83, 1.248], [4.121, 3.074, 1.225], [8.5, 9.904, 4.649], [6.967, 4.417, 3.903]]}}, "structure_relaxed_by_dft": {"cubic_cell_side_angstrom": 11.324, "positions_angstrom": {"Al": [[2.077, 10.317, 5.129], [9.543, 9.907, 9.551], [8.048, 1.223, 2.92], [5.845, 7.638, 0.573], [9.797, 10.835, 1.153], [0.103, 10.596, 7.268]], "O": [[7.656, 2.809, 2.263], [4.617, 4.202, 3.195], [10.825, 0.896, 0.589], [3.471, 3.228, 7.896], [6.591, 0.788, 3.776], [3.133, 0.854, 1.447], [6.943, 4.402, 0.269], [4.386, 2.331, 10.187], [1.474, 10.185, 1.752], [6.342, 9.351, 0.289], [10.429, 11.195, 8.629], [10.314, 9.857, 2.565], [3.005, 11.052, 3.808], [4.743, 1.314, 5.7], [1.602, 7.48, 6.795], [8.952, 2.597, 0.003], [9.518, 1.054, 3.901], [11.28, 3.547, 11.243], [9.868, 6.85, 6.633], [6.223, 8.96, 3.97], [6.791, 7.026, 2.081], [6.929, 6.9, 10.734], [5.154, 6.566, 4.157], [3.963, 4.838, 5.678], [0.439, 7.691, 2.105], [2.624, 5.981, 3.543], [3.281, 8.255, 8.715], [5.728, 8.888, 9.036], [2.409, 4.463, 0.529], [10.478, 2.847, 2.295], [1.081, 0.092, 6.066], [10.036, 3.394, 7.197], [1.177, 5.204, 9.615], [8.227, 0.023, 1.692], [1.238, 9.697, 8.278], [5.008, 6.395, 8.271], [1.071, 9.199, 4.182], [6.559, 1.979, 8.756], [7.775, 4.915, 9.079], [7.492, 5.844, 5.761], [7.006, 2.782, 5.541], [7.09, 0.193, 6.254], [1.856, 2.59, 9.994], [2.971, 0.68, 8.663], [0.902, 1.081, 3.111], [7.87, 10.428, 9.557], [0.888, 4.644, 6.223], [3.151, 9.545, 6.357], [10.335, 9.517, 6.394], [7.941, 8.639, 6.642], [0.001, 2.716, 4.857], [9.872, 4.897, 4.957], [5.469, 11.248, 10.052], [9.183, 7.259, 4.087], [4.612, 8.143, 1.988], [6.412, 1.843, 0.226], [9.702, 8.361, 8.734], [10.073, 9.706, 11.187], [9.239, 5.75, 11.128], [4.391, 7.322, 10.849]], "Si": [[7.534, 2.958, 0.661], [0.477, 9.192, 2.667], [5.714, 7.699, 3.12], [3.157, 2.208, 9.072], [2.14, 0.192, 2.505], [6.461, 9.92, 10.113], [10.424, 2.47, 0.704], [1.4, 4.042, 10.681], [10.824, 3.902, 5.908], [3.96, 5.342, 4.151], [5.799, 1.53, 10.06], [2.277, 8.715, 7.519], [8.986, 6.263, 5.339], [10.875, 1.879, 3.561], [4.677, 7.594, 9.28], [9.427, 8.376, 7.147], [6.323, 1.321, 5.346], [7.739, 5.52, 10.564]], "Sr": [[2.624, 5.509, 7.693], [1.26, 11.234, 10.32], [8.643, 1.477, 7.681], [6.062, 4.17, 7.478], [0.66, 6.732, 4.726], [10.196, 5.438, 8.823], [9.302, 7.479, 1.441], [5.912, 7.628, 6.298], [5.287, 10.672, 2.248], [2.641, 2.516, 5.7], [4.873, 11.031, 7.476], [2.536, 6.778, 1.238], [4.117, 3.046, 1.227], [8.488, 9.89, 4.605], [6.949, 4.525, 3.799]]}}, "run_times": ["melt and quench on the learned potential PET-MAD-S 1.6 (with VASP's single points, to correct its pressure), 6 runs (97 to 104 atoms): 6,187 to 8,595 s each on 4 vCPUs (AMD EPYC).", "r²SCAN+rVV10 relaxation in VASP, 6 runs (97 to 104 atoms): 352 to 1,188 s each on 16 vCPUs (AMD EPYC, Intel Xeon).", "r²SCAN response to a field in VASP, 4 runs (99 atoms): 708 to 2,192 s each on 16 vCPUs (AMD EPYC, Intel Xeon).", "r²SCAN+rVV10 force constants in VASP, 4 runs (99 atoms): 508 to 628 s each on 16 vCPUs (AMD EPYC, Intel Xeon).", "r²SCAN+rVV10 elastic constants in VASP, 6 runs (97 to 104 atoms): 862 to 1,381 s each on 16 vCPUs (AMD EPYC, Intel Xeon).", "HSE06 levels in VASP, 4 runs (99 atoms): 151 to 233 s each on 16 vCPUs (AMD EPYC, Intel Xeon).", "r²SCAN optical spectrum in VASP, 4 runs (99 atoms): 697 to 1,494 s each on 16 vCPUs (AMD EPYC)."]}